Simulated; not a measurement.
{"material": "amorphous Si₃₄Nb₃₃Ta₂₈Pb₅ oxide", "nominal_atomic_percent": {"Nb": 10.14, "O": 69.28, "Pb": 1.54, "Si": 10.45, "Ta": 8.6}, "how_its_cells_were_made": "The learned potential PET-MAD-S 1.6 cooled 6 melts of about 98 atoms (starting temperature 3900 to 4500 K) at 87 to 98 K/ps, with its pressure corrected to DFT's, to 45% of their starting temperature, and then to 300 K in a few ps. VASP, in r²SCAN+rVV10 without spin, then relaxed each glass's atoms and volume at 0 K. Springs kept the hot anions from pairing. So fast a quench leaves more disorder than a real glass has, and the composition may really crystallise or unmix.", "cell": "Number 1 of 6. One cell's values scatter about the glass's.", "atoms_in_the_cell": {"Nb": 10, "O": 67, "Pb": 2, "Si": 10, "Ta": 8}, "structure": {"method": "A learned potential's quench, last relaxed in r²SCAN+rVV10 by our DFT code.", "cubic_cell_side_angstrom": 11.275, "positions_angstrom": {"Nb": [[7.08, 0.87, 2.61], [0.44, 7.95, 8.52], [4.99, 8.12, 11.05], [0.04, 8.17, 0.92], [2.45, 6.75, 5.56], [9.69, 10.89, 0.46], [4.95, 2.9, 8.66], [7.18, 1.46, 6.2], [8.18, 3.84, 2.1], [3.52, 10.9, 8.96]], "O": [[4.62, 1.11, 9.33], [10.47, 1.35, 1.18], [11.0, 6.3, 1.21], [8.41, 4.04, 8.38], [8.16, 6.05, 5.85], [5.45, 2.4, 6.96], [6.64, 2.63, 2.01], [8.0, 5.1, 3.49], [10.5, 4.62, 6.7], [2.96, 10.87, 3.41], [4.19, 4.64, 2.45], [0.2, 3.94, 0.04], [1.38, 1.28, 11.0], [4.31, 8.81, 2.55], [6.45, 7.23, 10.32], [1.27, 2.07, 2.67], [3.62, 9.87, 7.45], [2.98, 6.78, 3.49], [8.18, 10.62, 3.42], [10.34, 6.73, 8.27], [1.75, 7.38, 7.24], [7.97, 1.43, 8.18], [6.41, 8.69, 1.11], [6.48, 1.15, 4.45], [9.12, 2.57, 10.36], [5.35, 4.85, 8.33], [0.73, 7.87, 10.38], [3.44, 8.62, 5.22], [1.03, 8.23, 4.49], [7.86, 7.7, 3.69], [3.25, 3.22, 4.56], [1.48, 3.11, 6.7], [0.43, 10.32, 0.78], [2.31, 0.9, 8.05], [3.94, 5.88, 6.02], [4.19, 7.3, 9.44], [10.47, 8.67, 2.61], [5.88, 9.45, 4.54], [2.02, 10.25, 9.94], [7.97, 0.18, 0.95], [10.27, 3.9, 2.29], [7.69, 6.62, 8.31], [5.57, 6.68, 3.11], [8.16, 4.67, 0.6], [3.82, 1.87, 2.06], [1.27, 5.29, 5.26], [6.5, 2.91, 9.79], [10.05, 0.23, 10.07], [10.58, 0.27, 4.0], [3.07, 3.28, 8.78], [4.68, 9.76, 10.18], [8.72, 0.13, 5.94], [1.55, 4.65, 2.2], [10.15, 6.68, 4.31], [9.89, 9.23, 5.08], [10.96, 9.48, 8.04], [8.78, 2.0, 3.01], [3.1, 10.93, 0.87], [11.07, 3.05, 4.72], [4.04, 6.83, 0.91], [6.12, 10.82, 6.89], [0.39, 2.55, 8.92], [1.7, 8.42, 1.83], [9.66, 9.02, 0.2], [5.73, 7.9, 7.1], [5.43, 11.2, 2.22], [7.85, 3.02, 5.83]], "Pb": [[8.77, 10.41, 8.18], [5.26, 4.24, 5.03]], "Si": [[3.84, 0.26, 2.17], [1.81, 2.43, 8.12], [0.14, 4.76, 1.45], [9.31, 10.68, 4.59], [0.45, 4.01, 5.85], [1.7, 11.02, 0.07], [8.55, 6.38, 4.32], [10.72, 8.19, 4.12], [8.01, 2.71, 9.21], [4.13, 6.26, 2.42]], "Ta": [[5.78, 6.64, 8.59], [10.99, 2.25, 10.65], [10.75, 1.99, 3.2], [5.11, 9.42, 6.26], [2.69, 8.95, 3.4], [2.81, 3.27, 2.82], [6.27, 8.45, 2.95], [9.01, 5.55, 7.49]]}}, "density": {"method": "The volume that VASP's r²SCAN+rVV10 gave after the learned potential's quench.", "known_error": "It was 4% from the measured density (root mean square) in 45 oxide glasses and dense films.", "g_per_cm3": 4.8}, "thermal_conductivity": {"method": "Calculated by the harmonic theory of Allen and Feldman, in r²SCAN+rVV10 without spin, by our plane-wave PAW DFT code. That relaxed the cell's atoms again at its volume, to 0.003 eV/Å, and found its force constants by perturbation theory, at 500 eV and Γ. They were interpolated to 4×4×4 wavevectors, with the long-ranged forces of the Born charges. A mode's diffusivity sums its couplings to the others by the heat flux, and we gave that sum's delta function a Gaussian's standard deviation of 1.2 meV, which is four spacings of the lower half of the modes. The modes have Bose–Einstein statistics, and the structure is frozen at every temperature. Anharmonicity, the long free paths of sound waves, any electrons' heat and a film's interfaces are left out.", "known_error": "It usually reads low, and it failed its check on films. For about 55 bulk oxide glasses at room temperature, it gave a median 0.8 of the measured value, and 0.65 to 1.1 for eight in ten. About a quarter of those were measured as diffusivities, which we multiplied by our own heat capacities. For 19 oxide and nitride films the median was 0.8 too, but that range was 0.5 to 1.6, and it predicted the changes between one laboratory's films no better than assuming none. In–Zn and In–Ga–Zn oxides read 0.45 to 0.75, and no oxide of Hf or Zr could be checked. Other temperatures are nearly unchecked, and the cold values can be much lower still, as Si₃N₄'s was at 100 K.", "at_300_k_w_per_m_k": 0.587, "along_x_y_and_z_at_300_k_w_per_m_k": [0.557, 0.636, 0.567], "by_temperature_w_per_m_k": {"100 K": 0.313, "150 K": 0.417, "200 K": 0.49, "250 K": 0.544, "300 K": 0.587, "400 K": 0.646, "500 K": 0.683, "600 K": 0.707}}, "dielectric_response": {"method": "Perturbation theory in r²SCAN+rVV10 by our DFT code, on a shifted 2×2×2 mesh, with the ions' part from the harmonic modes at Γ. One soft mode can dominate that part in a cell.", "known_error": "These weren't themselves checked against measurements. In 356 oxide cells both constants were a median 2% above those of a method in VASP, whose static constant erred by about 25% against measured oxides. That one was 1.6 to 1.8 times too high for five of nine films with much La or Zr, and only 0.4 to 0.6 of the four highest measured constants, those of Nb₂O₅, SrTa₂O₆, LaLuO₃ and a bismuth borate.", "electronic_dielectric_constant": 3.58, "static_dielectric_constant": 14.4, "mean_born_charges_e": {"Nb": 5.65, "O": -2.21, "Pb": 3.19, "Si": 3.92, "Ta": 5.78}}, "run_times": ["r²SCAN+rVV10 relaxation, perturbation theory with a field and Allen–Feldman sums in our DFT code (97 atoms): 545 s on 16 vCPUs (AMD EPYC)."]}